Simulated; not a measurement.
{"formula": "Y3V2N6", "space_group": "I4/mmm", "property": "orbital make-up of the electronic states", "method": {"name": "r²SCAN, with Löwdin's projections of the states", "program": "our DFT code", "known_error": "In our tests on 61 crystals, our DFT code and VASP agreed within 0.05 eV on a centre and 1 point on a share nine times in ten, but another choice of orbitals often changes a share by 10 to 60% of itself, and typically moves a centre by 0.1 eV, or by 0.3 for an early metal's d and 0.7 for a metal's p."}, "notes": ["Our DFT code projects the states on free atoms' orbitals, made orthogonal by Löwdin's method, and our own script averages over energy, so counts and shares are approximate.", "A shell's centre is the mean energy of the middle 80% of its filled states, over all its element's atoms, and its marks are the means around their 10% and 90% points. Its count includes its share of the bonds, so a formally empty shell has one too.", "What a shell has below the lowest energy that is counted, as in the 2s bands of N, O and F, is left out, so its count can be short.", "Energies are from the Fermi level, and states are counted down to −12 eV. A shell may have gaps between its marks, so its centre is a mean and needn't be a level. Weight in a distant band can pull a mark far out, and the centre too.", "Densities of states are of both spins, and are converged to about 5%, except beside narrow peaks and in dips. Those at the Fermi level are averaged over about 0.1 eV, so beside a steep edge they take in its tail.", "The rest of the states lies in shells that aren't named, such as most elements' outer s, or in no orbital, as between the atoms. Most metals' empty p shells aren't projected on, so their neighbours' counts and shares take in part of that weight.", "The d shell of Y is wide enough to take in part of the neighbours' states, so its weight in the filled states and at the Fermi level can be too high."], "structure": {"cell": {"a": 3.788, "c": 18.703}, "sites": [["Y", "2a", 0, 0, 0], ["Y", "4e", 0, 0, 0.1768], ["V", "4e", 0, 0, 0.3965], ["N", "4e", 0, 0, 0.3011], ["N", "8g", 0, 0.5, 0.085]], "relaxed_in": "r²SCAN", "starting_structure": "a calculated one from the Open Quantum Materials Database"}, "values": {"filled_shells": {"Y 4d": {"electrons_per_atom": 1.4, "centre_eV": -4.18, "lower_mark_eV": -6.0, "upper_mark_eV": -1.7}, "V 3d": {"electrons_per_atom": 3.2, "centre_eV": -4.71, "lower_mark_eV": -6.1, "upper_mark_eV": -1.7}, "N 2p": {"electrons_per_atom": 4.1, "centre_eV": -4.21, "lower_mark_eV": -6.0, "upper_mark_eV": -2.1}}, "states_at_the_fermi_level_per_eV_per_atom": 0.21, "mean_states_per_eV_per_atom_in_ranges_from_the_fermi_level": {"−1.5 to 0 eV": 0.099, "−0.3 to 0 eV": 0.14, "0 to 0.3 eV": 0.31, "0 to 1.5 eV": 0.61}, "shares_at_the_fermi_level_percent": {"V 3d": 61, "Y 4d": 20, "N 2p": 16, "the rest": 4}, "states_at_the_fermi_level_per_eV_per_atom_of_its_element": {"Y 4d": 0.15, "V 3d": 0.7, "N 2p": 0.062}}, "ground_state": {"method": "r²SCAN", "program": "our DFT code", "energy_above_hull_meV_per_atom": 0, "magnetic_order": "none"}, "notes_on_the_results": {"notes": ["Within 1.5 eV of the Fermi level the density of states, per eV and atom and averaged over about 0.1 eV, is highest (1.02) at +1.20 eV. Within 1.5 eV of the Fermi level it is lowest (0.065) at −0.80 eV."]}, "run_times": {"this_property": ["Our DFT code, r²SCAN single point with density of states (11 atoms, 10×10×10 k-mesh, 18×18×18 k-mesh for the density of states): 28 s on 16 vCPUs (AMD EPYC)."]}}